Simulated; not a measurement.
{"series": "A free film of anatase (I4₁/amd) TiO2 with (112) faces, 6 layers of cations thick, at its crystal's own lattice, with n × (H2O taken up) on each face of the cell", "what_changes": "the number n", "about": "These values are gathered from the members' own records, and the series may have further members that aren't given here. A pair of members is compared in the methods that have both. The methods disagree on it if two put it in opposite orders, each by more than any stated margin, and it's otherwise too close to tell if one is within that margin. Signs are counted likewise. A percentage is null where the mean size is within the margin. Agreement between methods doesn't show that they're right.", "quantities": [{"quantity": "the mean surface energy of its two faces, against free H2O at 0 K, in J/m²", "methods_and_checks": ["Single points, in VASP unless another code is named, on r²SCAN+rVV10 structures that the learned potential PET-MAD searched, at 0 K with static nuclei. One-shot HSE06 is HSE06's energy and levels on r²SCAN+rVV10's orbitals, without self-consistency. r²SCAN+rVV10's adsorption energies of water, with no vibrations, against 10 heats measured on oxides' powders: 39% off on average (our mark is 25%), and 10 are too large in size; the changes between them are 59% off (mark 50%), and 26 of 33 go the right way. This missed our marks. r²SCAN+rVV10's adsorption energies of water and ammonia, with no vibrations, against 6 from thermal desorption off single faces of TiO2 and MgO: 24% off on average (our mark is 25%), and 5 are too large in size; the changes between them are 40% off (mark 50%), and 6 of 6 go the right way. This met our marks. r²SCAN+rVV10's surface energies with water, against 7 measured on powders: 62% off on average (our mark is 25%), and 0 are too large in size; the changes between them are 92% off (mark 50%), and 13 of 17 go the right way. This missed our marks. A search with twice the effort, from another seed, found a lower form, by over 0.02 J/m², in 3 of 34 films with an ending or moved ions that keep their phase. The largest gain was 0.09 J/m², or 8% of their mean surface energy. The records give the forms so found, but a film with no such start may have missed as much."], "members": [{"member": "n = 1", "r²SCAN+rVV10": 0.417, "r²SCAN": 0.308, "PBEsol": 0.216, "LDA": 0.217, "one-shot HSE06": 0.283, "HSE06": 0.29}, {"member": "n = 2", "r²SCAN+rVV10": -0.3, "r²SCAN": -0.316, "PBEsol": -0.379, "LDA": -0.617, "one-shot HSE06": -0.212, "HSE06": -0.21}, {"member": "n = 3", "note": "Some of its molecules are on no cation, and its levels depend on how those are turned, so they aren't compared.", "r²SCAN+rVV10": -0.669, "r²SCAN": -0.63, "PBEsol": -0.72, "LDA": -1.109, "one-shot HSE06": -0.461, "HSE06": -0.463}, {"member": "n = 4", "note": "Some of its molecules are on no cation, and its levels depend on how those are turned, so they aren't compared.", "r²SCAN+rVV10": -1.116, "r²SCAN": -1.02, "PBEsol": -1.136, "LDA": -1.71, "one-shot HSE06": -0.787, "HSE06": -0.795}], "agreement": {"margin": 0.02, "all methods": {"on_each_member's_sign": {"agree": 4, "disagree": 0}, "on_each_pair's_order": {"agree": 6, "disagree": 0}}, "r²SCAN against r²SCAN+rVV10": {"on_each_member's_sign": {"agree": 4, "disagree": 0}, "on_each_pair's_order": {"agree": 6, "disagree": 0}, "mean_difference": 0.0025, "mean_absolute_difference_as_percent_of_the_mean_size": 10.4, "mean_absolute_difference_in_changes_between_members_as_percent_of_their_mean_size": 13.5}, "PBEsol against r²SCAN+rVV10": {"on_each_member's_sign": {"agree": 4, "disagree": 0}, "on_each_pair's_order": {"agree": 6, "disagree": 0}, "mean_difference": -0.0877, "mean_absolute_difference_as_percent_of_the_mean_size": 14.0, "mean_absolute_difference_in_changes_between_members_as_percent_of_their_mean_size": 11.5}, "LDA against r²SCAN+rVV10": {"on_each_member's_sign": {"agree": 4, "disagree": 0}, "on_each_pair's_order": {"agree": 6, "disagree": 0}, "mean_difference": -0.388, "mean_absolute_difference_as_percent_of_the_mean_size": 62.0, "mean_absolute_difference_in_changes_between_members_as_percent_of_their_mean_size": 26.3}, "one-shot HSE06 against r²SCAN+rVV10": {"on_each_member's_sign": {"agree": 4, "disagree": 0}, "on_each_pair's_order": {"agree": 6, "disagree": 0}, "mean_difference": 0.123, "mean_absolute_difference_as_percent_of_the_mean_size": 30.3, "mean_absolute_difference_in_changes_between_members_as_percent_of_their_mean_size": 30.4}, "HSE06 against r²SCAN+rVV10": {"on_each_member's_sign": {"agree": 4, "disagree": 0}, "on_each_pair's_order": {"agree": 6, "disagree": 0}, "mean_difference": 0.123, "mean_absolute_difference_as_percent_of_the_mean_size": 29.7, "mean_absolute_difference_in_changes_between_members_as_percent_of_their_mean_size": 29.4}}}, {"quantity": "the film's energy over the compound's usual crystal, against free H2O at 0 K, in meV per cation", "methods_and_checks": ["Single points, in VASP unless another code is named, on r²SCAN+rVV10 structures that the learned potential PET-MAD searched, at 0 K with static nuclei. One-shot HSE06 is HSE06's energy and levels on r²SCAN+rVV10's orbitals, without self-consistency. r²SCAN+rVV10's adsorption energies of water, with no vibrations, against 10 heats measured on oxides' powders: 39% off on average (our mark is 25%), and 10 are too large in size; the changes between them are 59% off (mark 50%), and 26 of 33 go the right way. This missed our marks. r²SCAN+rVV10's adsorption energies of water and ammonia, with no vibrations, against 6 from thermal desorption off single faces of TiO2 and MgO: 24% off on average (our mark is 25%), and 5 are too large in size; the changes between them are 40% off (mark 50%), and 6 of 6 go the right way. This met our marks. r²SCAN+rVV10's surface energies with water, against 7 measured on powders: 62% off on average (our mark is 25%), and 0 are too large in size; the changes between them are 92% off (mark 50%), and 13 of 17 go the right way. This missed our marks. A search with twice the effort, from another seed, found a lower form, by over 0.02 J/m², in 3 of 34 films with an ending or moved ions that keep their phase. The largest gain was 0.09 J/m², or 8% of their mean surface energy. The records give the forms so found, but a film with no such start may have missed as much."], "members": [{"member": "n = 1", "r²SCAN+rVV10": 122.1, "r²SCAN": 50.8, "PBEsol": 2.1, "LDA": 30.0, "one-shot HSE06": -4.7, "HSE06": -3.7}, {"member": "n = 2", "r²SCAN+rVV10": -95.3, "r²SCAN": -138.3, "PBEsol": -178.3, "LDA": -223.1, "one-shot HSE06": -154.9, "HSE06": -155.4}, {"member": "n = 3", "note": "Some of its molecules are on no cation, and its levels depend on how those are turned, so they aren't compared.", "r²SCAN+rVV10": -207.2, "r²SCAN": -233.6, "PBEsol": -281.8, "LDA": -372.1, "one-shot HSE06": -230.4, "HSE06": -232.1}, {"member": "n = 4", "note": "Some of its molecules are on no cation, and its levels depend on how those are turned, so they aren't compared.", "r²SCAN+rVV10": -342.9, "r²SCAN": -351.8, "PBEsol": -408.0, "LDA": -554.4, "one-shot HSE06": -329.3, "HSE06": -332.7}], "agreement": {"margin": 3.0, "all methods": {"on_each_member's_sign": {"agree": 3, "disagree": 1}, "on_each_pair's_order": {"agree": 6, "disagree": 0}}, "r²SCAN against r²SCAN+rVV10": {"on_each_member's_sign": {"agree": 4, "disagree": 0}, "on_each_pair's_order": {"agree": 6, "disagree": 0}, "mean_difference": -37.4, "mean_absolute_difference_as_percent_of_the_mean_size": 19.5, "mean_absolute_difference_in_changes_between_members_as_percent_of_their_mean_size": 13.5}, "PBEsol against r²SCAN+rVV10": {"on_each_member's_sign": {"agree": 3, "disagree": 0, "too_close_to_tell": 1}, "on_each_pair's_order": {"agree": 6, "disagree": 0}, "mean_difference": -85.7, "mean_absolute_difference_as_percent_of_the_mean_size": 44.7, "mean_absolute_difference_in_changes_between_members_as_percent_of_their_mean_size": 11.5}, "LDA against r²SCAN+rVV10": {"on_each_member's_sign": {"agree": 4, "disagree": 0}, "on_each_pair's_order": {"agree": 6, "disagree": 0}, "mean_difference": -149.0, "mean_absolute_difference_as_percent_of_the_mean_size": 77.7, "mean_absolute_difference_in_changes_between_members_as_percent_of_their_mean_size": 26.2}, "one-shot HSE06 against r²SCAN+rVV10": {"on_each_member's_sign": {"agree": 3, "disagree": 1}, "on_each_pair's_order": {"agree": 6, "disagree": 0}, "mean_difference": -49.0, "mean_absolute_difference_as_percent_of_the_mean_size": 29.1, "mean_absolute_difference_in_changes_between_members_as_percent_of_their_mean_size": 30.4}, "HSE06 against r²SCAN+rVV10": {"on_each_member's_sign": {"agree": 3, "disagree": 1}, "on_each_pair's_order": {"agree": 6, "disagree": 0}, "mean_difference": -50.2, "mean_absolute_difference_as_percent_of_the_mean_size": 28.8, "mean_absolute_difference_in_changes_between_members_as_percent_of_their_mean_size": 29.4}}}, {"quantity": "the film's gap, in eV", "methods_and_checks": ["Single points, in VASP unless another code is named, on r²SCAN+rVV10 structures that the learned potential PET-MAD searched, at 0 K with static nuclei. One-shot HSE06 is HSE06's energy and levels on r²SCAN+rVV10's orbitals, without self-consistency. The crystals' ionisation energies in HSE06, one-shot or self-consistent, against 9 from photoemission on oxides and GaN: 7% off on average (our mark is 10%), and 3 are too large in size; the changes between them are 71% off (mark 50%), and 24 of 27 go the right way. This missed our marks. A search with twice the effort, from another seed, found a lower form, by over 0.02 J/m², in 3 of 34 films with an ending or moved ions that keep their phase. The largest gain was 0.09 J/m², or 8% of their mean surface energy. The records give the forms so found, but a film with no such start may have missed as much. With hydrogen on the faces, the levels depend on which of several nearly tied arrangements is lowest. In 33 of our first 94 watered films with several forms, those within 0.1 eV of each other differed by over 0.5 eV in the vacuum's step, and by up to 1.9 eV, or 30% of an ionisation energy. One-shot gaps are wider than self-consistent ones by 10% in TiO2, 32% in CeO2, and within 5% of them in our other compounds that had both."], "members": [{"member": "n = 1", "r²SCAN+rVV10": 2.69, "one-shot HSE06": 4.22, "HSE06": 3.83}, {"member": "n = 2", "r²SCAN+rVV10": 2.7, "one-shot HSE06": 4.23, "HSE06": 3.84}, {"member": "n = 3", "note": "Some of its molecules are on no cation, and its levels depend on how those are turned, so they aren't compared."}, {"member": "n = 4", "note": "Some of its molecules are on no cation, and its levels depend on how those are turned, so they aren't compared."}], "agreement": {"margin": 0.05, "all methods": {"on_each_member's_sign": {"agree": 2, "disagree": 0}, "on_each_pair's_order": {"agree": 0, "disagree": 0, "too_close_to_tell": 1}}, "one-shot HSE06 against r²SCAN+rVV10": {"on_each_member's_sign": {"agree": 2, "disagree": 0}, "on_each_pair's_order": {"agree": 0, "disagree": 0, "too_close_to_tell": 1}, "mean_difference": 1.53, "mean_absolute_difference_as_percent_of_the_mean_size": 56.8, "mean_absolute_difference_in_changes_between_members_as_percent_of_their_mean_size": null}, "HSE06 against r²SCAN+rVV10": {"on_each_member's_sign": {"agree": 2, "disagree": 0}, "on_each_pair's_order": {"agree": 0, "disagree": 0, "too_close_to_tell": 1}, "mean_difference": 1.14, "mean_absolute_difference_as_percent_of_the_mean_size": 42.3, "mean_absolute_difference_in_changes_between_members_as_percent_of_their_mean_size": null}}}, {"quantity": "the crystal's ionisation energy through the film's faces, as their mean, in eV", "methods_and_checks": ["Single points, in VASP unless another code is named, on r²SCAN+rVV10 structures that the learned potential PET-MAD searched, at 0 K with static nuclei. One-shot HSE06 is HSE06's energy and levels on r²SCAN+rVV10's orbitals, without self-consistency. The crystals' ionisation energies in HSE06, one-shot or self-consistent, against 9 from photoemission on oxides and GaN: 7% off on average (our mark is 10%), and 3 are too large in size; the changes between them are 71% off (mark 50%), and 24 of 27 go the right way. This missed our marks. A search with twice the effort, from another seed, found a lower form, by over 0.02 J/m², in 3 of 34 films with an ending or moved ions that keep their phase. The largest gain was 0.09 J/m², or 8% of their mean surface energy. The records give the forms so found, but a film with no such start may have missed as much. With hydrogen on the faces, the levels depend on which of several nearly tied arrangements is lowest. In 33 of our first 94 watered films with several forms, those within 0.1 eV of each other differed by over 0.5 eV in the vacuum's step, and by up to 1.9 eV, or 30% of an ionisation energy. One-shot gaps are wider than self-consistent ones by 10% in TiO2, 32% in CeO2, and within 5% of them in our other compounds that had both."], "members": [{"member": "n = 1", "r²SCAN+rVV10": 7.34, "one-shot HSE06": 8.04, "HSE06": 8.1}, {"member": "n = 2", "r²SCAN+rVV10": 6.59, "one-shot HSE06": 7.28, "HSE06": 7.31}, {"member": "n = 3", "note": "Some of its molecules are on no cation, and its levels depend on how those are turned, so they aren't compared."}, {"member": "n = 4", "note": "Some of its molecules are on no cation, and its levels depend on how those are turned, so they aren't compared."}], "agreement": {"margin": 0.05, "all methods": {"on_each_member's_sign": {"agree": 2, "disagree": 0}, "on_each_pair's_order": {"agree": 1, "disagree": 0}}, "one-shot HSE06 against r²SCAN+rVV10": {"on_each_member's_sign": {"agree": 2, "disagree": 0}, "on_each_pair's_order": {"agree": 1, "disagree": 0}, "mean_difference": 0.695, "mean_absolute_difference_as_percent_of_the_mean_size": 10.0, "mean_absolute_difference_in_changes_between_members_as_percent_of_their_mean_size": 1.3}, "HSE06 against r²SCAN+rVV10": {"on_each_member's_sign": {"agree": 2, "disagree": 0}, "on_each_pair's_order": {"agree": 1, "disagree": 0}, "mean_difference": 0.74, "mean_absolute_difference_as_percent_of_the_mean_size": 10.6, "mean_absolute_difference_in_changes_between_members_as_percent_of_their_mean_size": 5.3}}}, {"quantity": "the energy of the change from the bare film, against free H2O at 0 K, in eV for each (H2O taken up)", "methods_and_checks": ["Single points, in VASP unless another code is named, on r²SCAN+rVV10 structures that the learned potential PET-MAD searched, at 0 K with static nuclei. One-shot HSE06 is HSE06's energy and levels on r²SCAN+rVV10's orbitals, without self-consistency. r²SCAN+rVV10's adsorption energies of water, with no vibrations, against 10 heats measured on oxides' powders: 39% off on average (our mark is 25%), and 10 are too large in size; the changes between them are 59% off (mark 50%), and 26 of 33 go the right way. This missed our marks. r²SCAN+rVV10's adsorption energies of water and ammonia, with no vibrations, against 6 from thermal desorption off single faces of TiO2 and MgO: 24% off on average (our mark is 25%), and 5 are too large in size; the changes between them are 40% off (mark 50%), and 6 of 6 go the right way. This met our marks. r²SCAN+rVV10's surface energies with water, against 7 measured on powders: 62% off on average (our mark is 25%), and 0 are too large in size; the changes between them are 92% off (mark 50%), and 13 of 17 go the right way. This missed our marks. A search with twice the effort, from another seed, found a lower form, by over 0.02 J/m², in 3 of 34 films with an ending or moved ions that keep their phase. The largest gain was 0.09 J/m², or 8% of their mean surface energy. The records give the forms so found, but a film with no such start may have missed as much."], "members": [{"member": "n = 1", "r²SCAN+rVV10": -1.389, "r²SCAN": -1.24, "PBEsol": -1.204, "LDA": -1.586, "one-shot HSE06": -1.048, "HSE06": -1.059}, {"member": "n = 2", "r²SCAN+rVV10": -1.347, "r²SCAN": -1.187, "PBEsol": -1.143, "LDA": -1.552, "one-shot HSE06": -0.974, "HSE06": -0.985}, {"member": "n = 3", "note": "Some of its molecules are on no cation, and its levels depend on how those are turned, so they aren't compared.", "r²SCAN+rVV10": -1.122, "r²SCAN": -0.982, "PBEsol": -0.969, "LDA": -1.333, "one-shot HSE06": -0.8, "HSE06": -0.81}, {"member": "n = 4", "note": "Some of its molecules are on no cation, and its levels depend on how those are turned, so they aren't compared.", "r²SCAN+rVV10": -1.045, "r²SCAN": -0.914, "PBEsol": -0.916, "LDA": -1.273, "one-shot HSE06": -0.749, "HSE06": -0.758}], "agreement": {"margin": 0.03, "all methods": {"on_each_member's_sign": {"agree": 4, "disagree": 0}, "on_each_pair's_order": {"agree": 6, "disagree": 0}}, "r²SCAN against r²SCAN+rVV10": {"on_each_member's_sign": {"agree": 4, "disagree": 0}, "on_each_pair's_order": {"agree": 6, "disagree": 0}, "mean_difference": 0.145, "mean_absolute_difference_as_percent_of_the_mean_size": 11.8, "mean_absolute_difference_in_changes_between_members_as_percent_of_their_mean_size": 7.6}, "PBEsol against r²SCAN+rVV10": {"on_each_member's_sign": {"agree": 4, "disagree": 0}, "on_each_pair's_order": {"agree": 6, "disagree": 0}, "mean_difference": 0.168, "mean_absolute_difference_as_percent_of_the_mean_size": 13.7, "mean_absolute_difference_in_changes_between_members_as_percent_of_their_mean_size": 20.4}, "LDA against r²SCAN+rVV10": {"on_each_member's_sign": {"agree": 4, "disagree": 0}, "on_each_pair's_order": {"agree": 6, "disagree": 0}, "mean_difference": -0.21, "mean_absolute_difference_as_percent_of_the_mean_size": 17.2, "mean_absolute_difference_in_changes_between_members_as_percent_of_their_mean_size": 7.9}, "one-shot HSE06 against r²SCAN+rVV10": {"on_each_member's_sign": {"agree": 4, "disagree": 0}, "on_each_pair's_order": {"agree": 6, "disagree": 0}, "mean_difference": 0.333, "mean_absolute_difference_as_percent_of_the_mean_size": 27.2, "mean_absolute_difference_in_changes_between_members_as_percent_of_their_mean_size": 19.9}, "HSE06 against r²SCAN+rVV10": {"on_each_member's_sign": {"agree": 4, "disagree": 0}, "on_each_pair's_order": {"agree": 6, "disagree": 0}, "mean_difference": 0.323, "mean_absolute_difference_as_percent_of_the_mean_size": 26.3, "mean_absolute_difference_in_changes_between_members_as_percent_of_their_mean_size": 19.3}}}, {"quantity": "the mean surface stress, in N/m", "methods_and_checks": ["Single points, in VASP unless another code is named, on r²SCAN+rVV10 structures that the learned potential PET-MAD searched, at 0 K with static nuclei. One-shot HSE06 is HSE06's energy and levels on r²SCAN+rVV10's orbitals, without self-consistency. It hasn't been checked against measurements. A search with twice the effort, from another seed, found a lower form, by over 0.02 J/m², in 3 of 34 films with an ending or moved ions that keep their phase. The largest gain was 0.09 J/m², or 8% of their mean surface energy. The records give the forms so found, but a film with no such start may have missed as much."], "members": [{"member": "n = 1", "r²SCAN+rVV10": 0.09}, {"member": "n = 2", "r²SCAN+rVV10": 0.31}, {"member": "n = 3", "note": "Some of its molecules are on no cation, and its levels depend on how those are turned, so they aren't compared.", "r²SCAN+rVV10": 0.26}, {"member": "n = 4", "note": "Some of its molecules are on no cation, and its levels depend on how those are turned, so they aren't compared.", "r²SCAN+rVV10": 0.47}]}]}